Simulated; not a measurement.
{"formula": "Cd2Sn2SbP3", "space_group": "C2", "property": "self-trapping of a carrier as a small polaron", "of": {"carrier": "electron"}, "method": {"name": "r²SCAN+rVV10 supercell at one k-point, searched from several distortions in PBEsol, with the carrier's self-interaction avoided by taking its energy from an orbital of the distorted, neutral cell and its forces from a run with a twentieth of it", "program": "VASP 6.6.1, with our DFT code for the permittivities", "known_error": "In 34 cases in oxides and halides, of which only three were free holes, it agreed with measurement on whether a carrier traps itself."}, "notes": ["A starting distortion around a single atom was calculated for Sn, and for no other element.", "Only a few of the crystal's bonds and sites were distorted, so a trap elsewhere isn't ruled out.", "The values leave out spin–orbit coupling."], "caution": "The crystal's structure or ground state is in some doubt; see the notes after the results.", "values": {"trapping_energy_eV": 0.0}, "structure": {"cell": {"a": 13.273, "b": 6.029, "c": 6.097, "beta": 116.65}, "sites": [["Cd", "4c", 0.1358, 0, 0.8632], ["Sn", "4c", 0.1286, 0.5332, 0.3909], ["Sb", "2a", 0, 0.2603, 0], ["P", "2b", 0, 0.7672, 0.5], ["P", "4c", 0.2505, 0.2739, 0.7393]], "relaxed_in": "r²SCAN+rVV10", "starting_structure": "a calculated one from the Open Quantum Materials Database"}, "ground_state": {"method": "r²SCAN+rVV10", "program": "our DFT code", "energy_above_hull_meV_per_atom": 25, "magnetic_order": "none"}, "notes_on_the_results": {"notes": ["The supercell has 48 atoms, and its images lie 11.3 Å apart. In that cell, at one mean-value k-point, away from Γ, VASP relaxed two starting distortions with PBEsol, in which none bound the electron, and then the likeliest of them with r²SCAN+rVV10. In r²SCAN+rVV10, at that k-point, the undistorted cell's lowest empty orbital is 46% on P, 33% on Sn, 14% on Cd and 7% on Sb, counting only what lies within spheres about the atoms, which would miss much of it if it is s-like.", "No self-trapped electron was found. From the likeliest starting structure it spread too far to count as localised in both functionals, even when the forces that it exerts on the atoms were artificially increased. So the trapping energy is given as 0. A large polaron, wider than the cell, isn't ruled out.", "The remaining notes are on the crystal's structure and ground state.", "In r²SCAN+rVV10, a gap as narrow as this crystal's is often half the real one, or less."]}, "run_times": {"this_property": ["Our DFT code, r²SCAN single point, 2 runs (8 atoms): 21 s (50 k-points) and 29 s (200 k-points) on 4 vCPUs.", "Our DFT code, r²SCAN single point with band energies, 2 runs (8 atoms, 120 k-points): 11 s (bands at 5 k-points) and 71 s (bands at 180 k-points) on 4 vCPUs.", "Our DFT code, r²SCAN DFPT permittivity and Born charges with their ground state (8 atoms, 48 k-points): 8.2 min on 4 vCPUs (Intel Xeon Platinum 8488C).", "Our DFT code, r²SCAN DFPT Γ-point phonons with their ground state (8 atoms, 48 k-points): 40 min on 4 vCPUs (Intel Xeon 6975P-C).", "pydefect, finite-size charge corrections: 3 s on 4 vCPUs (AMD EPYC)."]}}